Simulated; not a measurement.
{"formula": "Nd2TeS2", "space_group": "P-3m1", "property": "surface energy and band edges", "of": {"face": "(1 0 -1 0)", "termination": "half a plane of Te, with NdS at 1.34 Å beneath it as cut"}, "method": {"name": "r²SCAN+rVV10 on a slab, with HSE06 for the band edges that are marked so", "program": "our DFT code", "known_error": "In our tests on ten faces, ionisation energies were on average 0.4 eV off in HSE06 and 0.8 in r²SCAN, and up to 1.1 and 1.7 too low (MgO), and seven faces' affinities 0.3 and 0.4 eV off on average, and up to 0.9 and 1.2; the surface energy is untested."}, "notes": ["The cut leaves half of one plane on each side, and a face that ends in a whole plane can have very different values.", "The cut breaks 8.4 Nd–Te (3.38 Å) and 5.6 Nd–S (2.78 Å) bonds per nm², for the two new faces together.", "The band edges leave out the 4f levels of Nd, which may really lie in the gap and set the ionisation energy or the affinity.", "The slab is bare and stoichiometric. A learned potential (PET-OMat) chose its cut and starting positions, from which r²SCAN+rVV10 relaxed it, with its middle held. A reconstruction may have been missed.", "The values leave out spin–orbit coupling.", "The remaining notes are on the crystal's structure and ground state.", "Nd is calculated as trivalent, with its 4f electrons held in the core, so their moment and levels are left out. Its PAW file is pslibrary's, regenerated with an added f projector that was set by agreement with VASP.", "The gap in r²SCAN+rVV10 is typically 20 to 30% too narrow, by our tests.", "The ground state's values with spin–orbit coupling are our DFT code's without it, plus the changes that VASP finds in r²SCAN, since our DFT code can't add it with our PAW files that hold 4f electrons in the core."], "structure": {"cell": {"a": 4.629, "c": 7.744}, "sites": [["Nd", "2d", "1/3", "2/3", 0.2662], ["Te", "1a", 0, 0, 0], ["S", "2d", "1/3", "2/3", 0.6353]], "relaxed_in": "r²SCAN+rVV10", "starting_structure": "a measured one from the Crystallography Open Database", "slab": {"atoms": 60, "thickness_A": 24.1, "surface_cell": {"a": 7.74, "b": 9.26, "gamma": 90.0}}}, "values": {"surface_energy_J_per_m2": 0.85, "ionisation_energy_eV": 5.61, "electron_affinity_eV": 3.75, "ionisation_energy_hse06_eV": 5.86, "electron_affinity_hse06_eV": 3.49, "gap_at_face_eV": 1.86, "tensile_surface_stress_averaged_over_directions_N_per_m": 0.4, "outer_atoms_move_out_from_slab_middle_A": {"Te": -0.08}}, "ground_state": {"method": "r²SCAN+rVV10", "program": "our DFT code", "energy_above_hull_meV_per_atom": 2, "magnetic_order_without_4f_moments": "none"}, "run_times": {"this_property": ["The learned potential PET-OMat, first guess at the structure, which DFT may not use (5 atoms): 8 s on 4 vCPUs (AMD EPYC).", "The learned potential PET-OMat, screening and relaxations of candidate slabs, 3 runs (at most 128 atoms): from 16 s (1 face) to 2.6 min (12 faces) on 16 vCPUs (AMD EPYC), summing to 3.5 min.", "Our DFT code, r²SCAN+rVV10 relaxation in a fixed cell, 3 runs (cell with vacuum, 4 steps): from 38 s (40 atoms, 6 k-points) to 55 s (20 atoms, 8 k-points) on 16 vCPUs (Intel Xeon), summing to 2.4 min.", "Our DFT code, r²SCAN+rVV10 relaxation in a fixed cell (30 atoms, 8 k-points, cell with vacuum, 5 steps): 4 s on one H100 GPU.", "Our DFT code, r²SCAN+rVV10 relaxation in a fixed cell, 2 runs (16 k-points, cell with vacuum): 10 s (10 atoms, 4 steps) and 10 s (15 atoms, 2 steps) on 4 vCPUs.", "Our DFT code, r²SCAN+rVV10 single point, 8 runs: from 5 s (5 atoms, 105 k-points) to 1.9 min (30 atoms, 15 k-points, cell with vacuum) on 4 vCPUs, summing to 3.9 min.", "Our DFT code, r²SCAN+rVV10 single point, 4 runs (cell with vacuum): from 4 s (15 atoms, 25 k-points) to 22 s (60 atoms, 9 k-points) on 16 vCPUs, summing to 60 s.", "Our DFT code, r²SCAN+rVV10 single point with band energies, 3 runs (cell with vacuum): from 10 s (15 atoms, 25 k-points, bands at 12 k-points) to 70 s (60 atoms, 9 k-points, bands at 14 k-points) on 16 vCPUs (Intel Xeon), summing to 2.2 min.", "Our DFT code, r²SCAN+rVV10 single point with band energies (5 atoms, 75 k-points, bands at 1 k-point): 6 s on 4 vCPUs (Intel Xeon 6975P-C).", "Our DFT code, HSE06 single point with band energies (5 atoms, 75 k-points, bands at 1 k-point): 32 s on 16 vCPUs (AMD EPYC).", "Our DFT code, HSE06 single point, 3 runs (cell with vacuum): from 16 s (10 atoms, 9 k-points) to 32 min (40 atoms, 4 k-points) on 16 vCPUs, summing to 40 min.", "Together these used 14 vCPU-hours and 4 s of an H100.", "These runs were for 3 cuts of its faces together."]}}